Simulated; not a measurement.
{"formula": "LiSrBO3", "space_group": "P2_1/c", "property": "an insulator's optical gap, which is its quasiparticle gap less the exciton's binding", "method": {"name": "G₀W₀ with the Bethe–Salpeter equation, starting from the crystal as relaxed in r²SCAN", "program": "dft", "as_run": ["Optical gap by G₀W₀ and the Bethe–Salpeter equation, in the DFT code, from r²SCAN's states on its structure from r²SCAN. Spin–orbit coupling, phonons and the ions' screening are left out."], "by_quantity": ["optical gap: G₀W₀ and the Bethe–Salpeter equation, for the lowest exciton, which may be dark or indirect; estimated for the indirect exciton, with the direct one at 6.84 eV"], "in_general": "The lowest singlet exciton's binding energy is taken off G₀W₀'s gap from r²SCAN, which copper can make 1 eV too low. Spin–orbit coupling, phonons and the ions' screening are left out. The result missed 45 measured optical gaps above 3 eV by 0.4 eV on average, against HSE06's 0.8. It was 0.3 eV too high in d⁰ and f⁰ oxides under 5 eV, probably partly because our basis is incomplete, and averaged 0.3 too low above 5 eV. The DFT code calculates the quasiparticle levels and solves the equation. Our own scripts extrapolate both in k-points and basis, subtract the binding from the gap, and use the Wannier–Mott formula for an exciton that is too wide.", "caveats": ["No parameter was fitted to measurement, but r²SCAN is G₀W₀'s usual start here because it came nearest to measured gaps in tests, which may have included this crystal."]}, "notes": ["Optical gap by G₀W₀ and the Bethe–Salpeter equation, in the DFT code, from r²SCAN's states on its structure from r²SCAN. Spin–orbit coupling, phonons and the ions' screening are left out."], "values": {"optical_gap_by_G₀W₀_and_the_Bethe–Salpeter_equation_in_eV": "6.57 (estimated for the indirect exciton, with the direct one at 6.84 eV)", "energy_of_the_lowest_direct_exciton_by_G₀W₀_and_the_Bethe–Salpeter_equation_in_eV": 6.84, "excess_of_the_least_direct_gap_over_the_band_gap_by_G₀W₀_before_the_exciton_in_eV": 0.27, "binding_energy_of_the_exciton_that_the_optical_gap_counts_in_eV": 0.96, "band_gap_by_G₀W₀_before_the_exciton_in_eV": 7.53, "is_found_to_have_a_dark_or_weak_lowest_exciton_with_no_bright_line_within_0.4_eV_(counted_as_no_if_its_brightness_isn't_calculated)": true}, "structure": {"cell": {"a": 6.478, "b": 6.699, "c": 7.682, "beta": 122.64}, "sites": [["Li", "4e", 0.0915, 0.0918, 0.1937], ["Sr", "4e", 0.3347, 0.6238, 0.135], ["B", "4e", 0.2359, 0.135, 0.9256], ["O", "4e", 0.0582, 0.1123, 0.7168], ["O", "4e", 0.2574, 0.5098, 0.5621], ["O", "4e", 0.3851, 0.1997, 0.4924]], "relaxed_in": "r²SCAN", "starting_structure": "a measured one from the Crystallography Open Database"}, "notes_on_the_results": {"notes": ["Band gap by G₀W₀: 7.53 eV, indirect, from the zone-boundary point k = (0.5, 0, 0) to Γ. The least direct gap is 7.80 eV, at a point near k = (0.02, 0, 0.06). Here k is in the reciprocal axes of the conventional cell.", "On r²SCAN's bands, all moved by one shift, the equation binds the lowest singlet exciton by 1.02 eV below the least direct gap, with an electronic permittivity of 2.60 in the random-phase approximation, after numerical corrections to the 0.97 and 0.96 eV that meshes of 36 and 72 k-points give. On G₀W₀'s own levels, by a run on a coarse mesh, that becomes 0.96 eV.", "The lowest singlet is dark, with an oscillator strength under 0.0001 per nm³. It sets the optical gap all the same, since it can still absorb a little, by itself or with a phonon. The first bright line lies about 559 meV above it.", "Optical gap: 6.57 eV, with a numerical error of about 0.11 eV. That is an estimate of the indirect exciton's energy. Only the direct exciton is calculated, which lies at 6.84 eV, and the indirect one is taken to be bound as strongly. A compact exciton gains less from an indirect gap, so the real edge may lie somewhat higher. Light makes an indirect exciton only with a phonon, so absorption begins weakly."], "on_the_method": {"caveats": ["Optical gap: 6.57 eV, with a numerical error of about 0.11 eV. That is an estimate of the indirect exciton's energy."], "uncertainty_of_the_calculation": {"optical gap": "0.11 eV"}}}, "run_times": {"this_calculation": ["G₀W₀@r²SCAN quasiparticle energies with their ground state, 4 runs (24 atoms): from 8 s (2 k-points, 705 bands, 100 eV screening cutoff) to 37 s (2 k-points, 1,419 bands, 165 eV screening cutoff) on 4 vCPUs (AMD EPYC), summing to 1.7 min.", "G₀W₀@r²SCAN quasiparticle energies with their ground state, 2 runs (24 atoms): 16 s (3×3×3 k-mesh, 705 bands, 100 eV screening cutoff) and 61 s (2 k-points, 2,741 bands, 260 eV screening cutoff) on 16 vCPUs (AMD EPYC).", "r²SCAN single point with band energies (24 atoms, 36 k-points, bands at 12 k-points): 8 s on 4 vCPUs (AMD EPYC).", "r²SCAN single point with band energies, 3 runs (24 atoms, 150 k-points): from 6 s (bands at 1 k-point) to 23 s (bands at 17 k-points) on 16 vCPUs, summing to 38 s.", "r²SCAN DFPT permittivity and Born charges with their ground state (24 atoms, 40 k-points): 54 s on 16 vCPUs (AMD EPYC).", "BSE@r²SCAN singlet and triplet excitons with their ground state and RPA screening, 5 runs (24 atoms): from 36 s (3×3×3 k-mesh, 20 valence and 11 conduction bands, 225 empty bands in the screening, 50 eV screening cutoff) to 5.3 min (72 k-points, 20 valence and 11 conduction bands, 225 empty bands in the screening, 50 eV screening cutoff) on 16 vCPUs, summing to 14 min.", "BSE@G₀W₀@r²SCAN singlet exciton with its quasiparticle energies and ground state (24 atoms, 36 k-points, 20 valence and 11 conduction bands, 637 empty bands in the screening, 100 eV screening cutoff): 20 min on 16 vCPUs (Intel Xeon).", "Together these used 9.9 vCPU-hours."]}}